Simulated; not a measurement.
{"formula": "Sr3CrSb2O9", "space_group": "P-3m1", "property": "magnetic moments under pressure", "method": {"name": "r²SCAN+U (U = 1 eV on Cr), from cells of slightly less and more volume with the shape and atoms relaxed, at 0 K", "program": "dft", "known_error": "In our tests of r²SCAN on three strongly magnetic metals, the net moment's fall with pressure was within 12% of the measured one in two of them, but three times too small in YFe₂, and in 29 crystals whose d ln m/d ln V was 1 or more, another meta-GGA found no magnetic order in half, and typically differed by a factor of two in the rest."}, "notes": ["The values leave out spin–orbit coupling.", "The remaining notes are on the crystal's structure and ground state.", "r²SCAN+U can choose the wrong magnetic order, or give one to a crystal that really has none."], "caution": "The crystal's structure or ground state is in some doubt; see the notes after the results.", "structure": {"cell": {"a": 5.681, "c": 6.974}, "sites": [["Sr", "1a", 0, 0, 0], ["Sr", "2d", "1/3", "2/3", 0.3426], ["Cr", "1b", 0, 0, 0.5], ["Sb", "2d", "1/3", "2/3", 0.8247], ["O", "3e", 0.5, 0, 0], ["O", "6i", 0.1665, 0.8335, 0.6667]], "relaxed_in": "r²SCAN+U (U = 1 eV on Cr)", "starting_structure": "a calculated one from the Alexandria database"}, "values": {"log_moment_slope_with_log_volume": 0.07, "hydrostatic_bulk_modulus_GPa": 159}, "ground_state": {"method": "r²SCAN+U", "program": "dft", "energy_above_hull_meV_per_atom": 93, "magnetic_order": "ferromagnetic"}, "notes_on_the_results": {"notes": ["With 2% less and more volume (steps of 0.02 in ln V), and the shape and atoms relaxed, in the same magnetic order, the pressure changes by +3.33 and −3.03 GPa, which is a bulk modulus of 159 GPa. Each 1% of volume changes a by 0.33% and c by 0.33%.", "The integral of the spin density's size, which is 0.25 μB per atom, changes by −0.13% when squeezed and by +0.17% when stretched, so d ln m/d ln V is 0.07. The net moment changes by 0.000 and +0.002 μB per formula unit.", "The remaining notes are on the crystal's structure and ground state.", "The ground state's Fermi level lies about 1.4 eV above a gap of about 0.6 eV, with 1 electron between them for every 15 atoms.", "The crystal comes out as a metal with its U, which suits insulators: a U favours moments, and an order of charges or orbitals that would open a gap can be missed."]}, "run_times": {"this_property": ["r²SCAN+U relaxation in a fixed cell, 5 runs (15 atoms, 525 k-points, spin-polarised): from 14 s (2 steps) to 50 s (5 steps) on 16 vCPUs, summing to 2.3 min."]}}